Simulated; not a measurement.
{"formula": "CeNi5B2", "space_group": "Immm", "property": "plasma frequency and Fermi velocity", "method": {"name": "r²SCAN", "program": "The DFT code and BoltzTraP2 26.3.1", "known_error": "In our tests on 28 metals, its plasma frequencies missed the measured ones by 13% in the median and were mostly too high, most of all in the magnets Fe and FeSn, at 1.7 and 2.6 times the measured."}, "notes": ["BoltzTraP2 interpolated the bands from 998 irreducible k-points. The sums over the Fermi surface are at 300 K, without spin–orbit coupling. The plasma frequency is Drude's, unscreened. All electrons are taken to have one mean free path λ, which isn't calculated. Correlations that make electrons heavier are left out.", "Where Ce's 4f states lie at the Fermi level, their correlation can make the real velocity and plasma frequency far lower.", "The remaining notes are on the crystal's structure and ground state.", "r²SCAN leaves the 4f electron of trivalent Ce at the Fermi level, which can make an insulator a metal. A partly filled 4f shell has several states in r²SCAN, and a calculation can end in one that is up to 0.1 eV per atom above the lowest."], "structure": {"cell": {"a": 3.448, "b": 6.136, "c": 8.461}, "sites": [["Ce", "2a", 0, 0, 0], ["Ni", "2d", 0.5, 0, 0.5], ["Ni", "8l", 0, 0.1914, 0.3413], ["B", "4j", 0.5, 0, 0.2644]], "relaxed_in": "r²SCAN", "starting_structure": "a calculated one from the Alexandria database"}, "values": {"plasma_frequency_eV": 3.12, "rms_fermi_velocity_1e5_m_per_s": 2.81, "resistivity_times_mean_free_path_1e-16_ohm_m2": 14.8, "lowest_plasma_frequency_eV": 2.35, "highest_plasma_frequency_eV": 3.59, "resistivity_times_mean_free_path_along_best_axis_1e-16_ohm_m2": 11.3, "resistivity_times_mean_free_path_along_worst_axis_1e-16_ohm_m2": 25.4}, "ground_state": {"method": "r²SCAN", "program": "dft", "energy_above_hull_meV_per_atom": 39, "magnetic_order": "none"}, "notes_on_the_results": {"notes": ["The plasma frequency is 3.59 eV along b, 3.30 along a and 2.35 along c, with a root mean square of 3.12. On their own k-mesh, these sums have 0.53 states per eV and atom at the Fermi level.", "The resistivity times λ is 11.3 × 10⁻¹⁶ Ω m² along b, 13.4 along a and 25.4 along c, with a harmonic mean of 14.8."]}, "run_times": {"this_property": ["r²SCAN single point with band energies (8 atoms, 576 k-points, bands at 144 k-points): 30 s on 4 vCPUs (Intel Xeon).", "r²SCAN single point with band energies, 4 runs (8 atoms, 576 k-points): from 6 s (bands at 320 k-points) to 18 s (bands at 998 k-points) on 16 vCPUs, summing to 52 s.", "BoltzTraP2, band interpolation and Boltzmann transport, 3 runs (8 atoms, 6 bands): from 4 s (356 irreducible k-points) to 9 s (998 irreducible k-points) on 4 vCPUs (AMD EPYC), summing to 19 s.", "Together these used 17 vCPU-minutes."]}}